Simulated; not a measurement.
{"formula": "Ti4CrBi2", "space_group": "I4/mcm", "property": "magnetic moments under pressure", "method": {"name": "r²SCAN, from cells of slightly less and more volume with the shape and atoms relaxed, at 0 K", "program": "dft", "known_error": "In our tests of r²SCAN on three strongly magnetic metals, the net moment's fall with pressure was within 12% of the measured one in two of them, but three times too small in YFe₂, and in 29 crystals whose d ln m/d ln V was 1 or more, another meta-GGA found no magnetic order in half, and typically differed by a factor of two in the rest."}, "notes": ["The values leave out spin–orbit coupling.", "The remaining notes are on the crystal's structure and ground state.", "r²SCAN can give a metal moments that are too large, or that the real one lacks, and can choose the wrong order."], "values": {"log_moment_slope_with_log_volume": 6.41, "hydrostatic_bulk_modulus_GPa": 71.4}, "structure": {"cell": {"a": 10.515, "c": 5.113}, "sites": [["Ti", "16k", 0.079, 0.1925, 0], ["Cr", "4a", 0, 0, 0.25], ["Bi", "8h", 0.1416, 0.6416, 0]], "relaxed_in": "r²SCAN", "starting_structure": "a calculated one from the Materials Project"}, "ground_state": {"method": "r²SCAN", "program": "dft", "energy_above_hull_meV_per_atom": 0, "magnetic_order": "ferrimagnetic"}, "notes_on_the_results": {"notes": ["With 2% less and more volume (steps of 0.02 in ln V), and the shape and atoms relaxed, in the same magnetic order, the pressure changes by +1.49 and −1.37 GPa, which is a bulk modulus of 71.4 GPa. Each 1% of volume changes a by 0.30% and c by 0.39%.", "The integral of the spin density's size, which is 0.42 μB per atom, changes by −14.09% when squeezed and by +11.54% when stretched, so d ln m/d ln V is 6.41. The net moment changes by +0.023 and −0.037 μB per formula unit."]}, "run_times": {"this_property": ["r²SCAN relaxation in a fixed cell, 5 runs (14 atoms, 320 k-points, spin-polarised): from 26 s (1 step) to 67 s (4 steps) on 16 vCPUs (AMD EPYC), summing to 3.6 min."]}}